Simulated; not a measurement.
{"title": "Selective deposition: a molecule's loss from a full layer of PhSH [benzenethiol] on amorphous Al₂O₃ with 7.2 OH per nm², by H₂ [hydrogen]", "notation": "A star marks what is bound to the surface. Where an atom or a bond is called the face's, it may be the layer's.", "scope": "Only a few sorts of loss were searched, and “the by-product” is whatever leaves the layer. No other isomer of what leaves was searched.", "series": [{"series": "Selective deposition: a molecule's loss from a layer of PhSH [benzenethiol] on each surface, by H₂ [hydrogen]", "what_changes": "the surface"}, {"series": "Selective deposition: a molecule's loss from a layer of each inhibitor on amorphous Al₂O₃ with 7.2 OH per nm², by H₂ [hydrogen]", "what_changes": "the inhibitor"}, {"series": "Selective deposition: a molecule's loss from a layer of PhSH [benzenethiol] on amorphous Al₂O₃ with 7.2 OH per nm², by each co-reactant", "what_changes": "the co-reactant"}], "method": {"slab": "The slab was cut from a glass that the learned potential PET-MAD-S 1.6 quenched from the melt, and that r²SCAN+rVV10 relaxed to zero stress. Its lower part is held, and carries three split water molecules. That potential placed the water, and annealed the slab, and r²SCAN+rVV10 then chose among several forms. It carries a layer of C₆H₅S from PhSH, held by S–Al bonds, in place of some of the face's OH (PhSH + OH* → C₆H₅S* + H₂O), with 3 in the cell, or 2.7 per nm². Learned potentials proposed that packing, and it's full by our own criterion. For each sort of loss up to three molecules were tried, from the half that the potential finds better held (or the nearest pairs, for a disulfide), and the easiest is given. A weaker one may go sooner, and the last ones later. For this record DFT relaxed all but the 52 held atoms of the slab's 141 (Al₃₆C₁₈H₂₆S₃O₅₈), in a periodic cell of 10.36 by 10.70 Å at 90° (1.11 nm²) that is 32.5 Å high.", "dft": "Plane-wave PAW DFT, with a cutoff of 540 eV (around which the plane waves fade out), the Γ point alone, Gaussian smearing of 0.01 eV and a dipole correction. Each gas is one molecule in a box, at the same cutoff. Structures were converged on r²SCAN+rVV10's own forces, to 0.03 eV/Å unless a doubt says otherwise, by our optimiser, in which a learned potential only chooses the next point. Each energy is then a single point with a search for lower electronic states, magnetic ones included. The values in HSE06-D3(BJ), optB88-vdW, rev-vdW-DF2 and ωB97M-V are such single points on r²SCAN+rVV10's structures, and not those methods' own minima or saddles.", "search_for_poses": "The bound state is the lowest unreacted one that the searches for reactions met, so only places near the reacting sites were tried.", "search_for_reactions": "The sorts of reaction were chosen by rule, from the molecule's groups and the face's sites. Each was searched with the potential PET-MAD (PET-MAD-S 1.6, learned from r²SCAN without spin), with D3(BJ) added, from many docked starts at a few sites of each kind, by climbing from half-made bonds and by driving them. DFT followed the likeliest paths of the likeliest sorts, going by their tops and by how firmly their products are held. A product is its own path's, and a lower one may lie at another site. A saddle has a negative curvature in DFT, and was followed down on both sides. No barrier was searched for between the gas, the bound state and a path's own start. A lower path, or another reaction altogether, may exist.", "warnings": "The optimiser's points go through the program's interface for dynamics, which can warn of a trajectory's energy whenever the search jumps to an unrelated structure. A real change of electronic state at a given structure shows against its single point, and is then listed as a doubt.", "states": "All of these are r²SCAN+rVV10's, unless a key names another method. An atom's number is its place in the cell, and a bonded neighbour is any atom within about 1.3 times the sum of the covalent radii, which at a saddle can be a mere contact. Energies count from the surface before the step, with any arriving gas far away. An imaginary wavenumber is from DFT's curvature along a direction that the optimiser's model gave, so its size is a lower limit. A slab's gap and edges are those of the whole thin slab at its k-points, surface states and underside included, so they aren't the material's own. Where a molecule has no bound empty level, its LUMO is a state of its box. The dipole is the whole cell's, and is positive where its positive end is on top. Lists of vibrations hold the other atoms still, and so can give a smaller imaginary one. Positions are those of the molecule and the atoms that hold it, with the vacuum along +z."}, "known_errors": ["This method's transition states missed our check against measurements: r²SCAN+rVV10 put 18 of 19, mostly of small molecules on silicon and metals, lower against the gas than experiments do, and was off by 0.38 eV on average (76% of their mean size, or 3.7 decades in a rate at 250 °C), and rev-vdW-DF2 by 0.30 eV (59%). A second check judged r²SCAN+rVV10's mean errors by pass marks that we fixed beforehand. Its measurements are mostly of small molecules, and its desorptions mostly of weakly bound ones, near 200 K. The 55 free-energy barriers to desorption from metals were 22% off, mostly too high, which passes, but is no better than guessing one value for all (rev-vdW-DF2 was 30% off, mostly too low, and misses). Without Au and Ag r²SCAN+rVV10's error is 32%, which would miss. The 31 on bare oxides and graphite were 18% off, which passes (rev-vdW-DF2 was 29% off, and misses). The 20 prefactors of desorption were 1.5 decades off, mostly too high, which only just passes, but is no better than guessing one value for all. The 16 free-energy barriers to a first reaction on metals were 26% off, mostly too low, which misses (rev-vdW-DF2 was 26% off, mostly too low, and misses). The 14 free-energy barriers to a layer's decomposition on metals were 51% off, mostly too high, which misses, and is no better than guessing one value for all (rev-vdW-DF2 was 50% off, and misses). The worst was four times too high, in a perfect layer that left its fragments no free site, and 3 more layers gave no value. The 10 chances that a precursor reacts at a collision were 4.2 decades off, too high in 8, which misses, and is no better than guessing one value for all (rev-vdW-DF2 was 4.0 decades off, too high in 8, and misses). About half of those references are our estimates from the dose that saturates a face, whereas the calculation is for its best site. The 12 chances that H₂ or CH₄ reacts at a collision with a metal were 1.6 decades off, too high in 12, which passes (rev-vdW-DF2 was 1.0 decades off, too high in 10, and passes). The 43 full layers' densities were 27% off, which misses. On metals the outcome was right for 42 of 43 molecules that react on heating, and 18 of 27 that leave whole, which misses. Another 5 of its slowest cases hadn't ended. No rate was checked for a precursor of Mo, Ru or Hf, on a native oxide, or for any precursor on a layer.", "Outside the rates, energies are electronic ones, extrapolated to no smearing, with no zero-point, thermal or entropy terms and no spin–orbit coupling. They hold for this slab and coverage, and the slab's size wasn't varied for this case.", "The layer is one small, perfect patch, and its neighbours' rearranging adds noise to every energy. A molecule beside a gap, a step or an earlier loss may go much sooner. One that has made further bonds to the face or to its neighbours, which this layer leaves out, may go much later.", "These are calculated steps on ideal slabs, and no forecast of whether or where a film grows, even where the methods agree. A rule that we built on such steps called 22 of 50 published cases of selective deposition rightly (44%), where always saying “no selectivity” gets 25.", "The Al₂O₃ slab isn't in its lowest form. The values here count from the slab as it was prepared, unless they say otherwise."], "doubts": ["This is one patch of 1.1 nm² of one glass, whose sites differ from each other and from other patches'.", "Some of these results are doubtful; see the notes after them."], "binding": {"reference": "The binding counts from another form of the surface, 0.06 eV below the prepared one in r²SCAN+rVV10, which was met in this search, so that the surface's own rearrangement isn't taken for binding. “The surface alone” below is that form, whose levels and dipole can differ from the prepared one's.", "value": {"quantity": "adsorption energy, which is negative where it binds. With its sign turned it's the barrier to desorption, if none lies in the way of adsorption", "eV": {"r²SCAN+rVV10": -0.05, "HSE06-D3(BJ)": -0.04, "optB88-vdW": -0.1, "rev-vdW-DF2": -0.08, "ωB97M-V": -0.09}, "agreement": "The slab's 5 methods with dispersion agree on the sign, and span 0.06 eV, about a value near zero."}, "held_by": "no bond or hydrogen bond, going by distances", "shortest_distances_Å": {"its H to the face's Al": 2.43}, "states": {"the surface alone": {"bonded_neighbours_Å": {"Al88": "O89 1.77, O71 1.84, O81 1.88, O78 1.91, O56 1.92"}, "bader_charges_e": {"Al88": 2.59}, "gap_eV": {"r²SCAN+rVV10": 2.71, "HSE06-D3(BJ)": 3.33}, "band_edges_from_the_vacuum_eV": {"r²SCAN+rVV10": {"highest_filled": -5.28, "lowest_empty": -2.57}, "HSE06-D3(BJ)": {"highest_filled": -5.69, "lowest_empty": -2.35}}, "dipole_e_Å": -0.53}, "the free molecule": {"bonded_neighbours_Å": {"H142": "H143 0.74", "H143": "H142 0.74"}, "bader_charges_e": {"H142": 0.0, "H143": 0.0}, "homo_lumo_gap_eV": {"r²SCAN+rVV10": 10.91, "HSE06-D3(BJ)": 11.49}}, "the bound molecule": {"bonded_neighbours_Å": {"Al88": "O89 1.81, O71 1.84, O81 1.86, O56 1.92, O78 1.92", "H142": "H143 0.75", "H143": "H142 0.75"}, "bader_charges_e": {"Al88": 2.6, "H142": 0.02, "H143": -0.03, "sum over the atoms from the gas": -0.01}, "gap_eV": {"r²SCAN+rVV10": 3.16, "HSE06-D3(BJ)": 3.82}, "dipole_e_Å": -0.42}}, "vibrations": {"method": "r²SCAN+rVV10, harmonic, with imaginary wavenumbers written as negative", "moving_atoms": "H3O2", "zero_point_energy_less_the_reactants_eV": 0.08, "wavenumbers_per_cm": [4287, 2271, 1403, 1086, 782, 669, 620, 507, 460, 365, 316, 295, 284, 223, 108]}, "positions_Å": "O56 8.69 -4.76 13.51; O71 8.99 -4.00 15.92; O78 6.57 -3.55 14.82; O81 6.12 -5.98 14.91; Al88 7.71 -5.06 15.13; O89 8.73 -6.55 15.33; H142 7.21 -5.06 17.57; H143 6.54 -4.91 17.26"}, "reactions": [{"sort": "the group's replacement by the co-reactant", "equation": "C₆H₅S* + H₂ → PhSH + H*", "reacting_bonds": {"where_the_path's_search_began": "at an Al atom bonded to four O and one S, for the second molecule that was tried", "bonds_to_form": ["H143–S106", "H142–Al73"], "bonds_to_break": ["H142–H143"], "bonds_free_to_break_or_stay": ["S106–Al73"]}, "outcome": "One saddle was found on the path.", "doubts": ["Some of these results are doubtful; see the notes after them."], "reference": "Its energies count from another form of the surface, 0.06 eV below the prepared one in r²SCAN+rVV10.", "values": [{"quantity": "barrier, from the bound molecule to the highest saddle", "eV": {"r²SCAN+rVV10": 1.27, "HSE06-D3(BJ)": 1.24, "optB88-vdW": 1.43, "rev-vdW-DF2": 1.36, "ωB97M-V": 1.48}, "agreement": "The slab's 5 methods with dispersion span 0.24 eV, or 19% of r²SCAN+rVV10's value."}, {"quantity": "energy of the highest saddle, from the reactants apart", "eV": {"r²SCAN+rVV10": 1.22, "HSE06-D3(BJ)": 1.21, "optB88-vdW": 1.33, "rev-vdW-DF2": 1.28, "ωB97M-V": 1.39}, "agreement": "The slab's 5 methods with dispersion agree on the sign, and span 0.18 eV, or 15% of r²SCAN+rVV10's value."}, {"quantity": "reaction energy with all the products on the surface, from the reactants apart", "eV": {"r²SCAN+rVV10": 0.77, "HSE06-D3(BJ)": 0.72, "optB88-vdW": 0.81, "rev-vdW-DF2": 0.81, "ωB97M-V": 0.72}, "agreement": "The slab's 5 methods with dispersion agree on the sign, and span 0.09 eV, or 12% of r²SCAN+rVV10's value."}, {"quantity": "reaction energy with the by-product in the gas, from the reactants apart", "eV": {"r²SCAN+rVV10": 1.75, "HSE06-D3(BJ)": 1.91, "optB88-vdW": 1.93, "rev-vdW-DF2": 1.68, "ωB97M-V": 1.83}, "agreement": "The slab's 5 methods with dispersion agree on the sign, and span 0.25 eV, or 14% of r²SCAN+rVV10's value."}, {"quantity": "desorption energy of the by-product, which includes the surface's relaxation afterwards, with no barrier searched for", "eV": {"r²SCAN+rVV10": 0.97, "HSE06-D3(BJ)": 1.18, "optB88-vdW": 1.12, "rev-vdW-DF2": 0.86, "ωB97M-V": 1.11}, "agreement": "The slab's 5 methods with dispersion agree on the sign, and span 0.32 eV, or 33% of r²SCAN+rVV10's value."}], "notes": ["The search met a form of the surface 0.06 eV below the one that it began from, and energies count from the lower. A state that doesn't share that form may be too high by about as much."], "states": [{"state": "the path's start", "is": "a minimum", "energy_eV": 0.69, "lengths_Å": {"H143–S106": 2.95, "H142–Al73": 2.16, "H142–H143": 0.76, "S106–Al73": 2.32}}, {"state": "the saddle", "is": "a saddle", "energy_eV": 1.22, "lengths_Å": {"H143–S106": 1.55, "H142–Al73": 1.74, "H142–H143": 1.17, "S106–Al73": 2.57}, "angles_deg": {"H142–H143–S106": 154, "Al73–S106–H143": 50, "H143–H142–Al73": 83, "S106–Al73–H142": 73}, "imaginary_wavenumber_per_cm": 726, "bonded_neighbours_Å": {"Al73": "H142 1.74, H143 1.97, O57 1.81, O82 1.92, O76 1.93, O104 1.97, S106 2.57", "S106": "H143 1.55, C107 1.78, Al73 2.57", "H142": "Al73 1.74", "H143": "S106 1.55, Al73 1.97"}, "bader_charges_e": {"Al73": 2.56, "S106": -0.33, "H142": -0.6, "H143": 0.18}, "gap_eV": {"r²SCAN+rVV10": 3.04, "HSE06-D3(BJ)": 3.66}, "dipole_e_Å": -0.29}, {"state": "the path's end", "is": "a minimum", "energy_eV": 0.77, "lengths_Å": {"H143–S106": 1.35, "H142–Al73": 1.69, "H142–H143": 2.76, "S106–Al73": 2.82}, "bonded_neighbours_Å": {"Al73": "H142 1.69, O57 1.81, O76 1.91, O104 1.93, O82 1.96, S106 2.82", "S106": "H143 1.35, C107 1.78, Al73 2.82", "H142": "Al73 1.69, Al65 1.87", "H143": "S106 1.35"}, "bader_charges_e": {"Al73": 2.55, "S106": -0.03, "H142": -0.79, "H143": 0.04}, "gap_eV": {"r²SCAN+rVV10": 3.12, "HSE06-D3(BJ)": 3.83}, "dipole_e_Å": -0.13, "other_bonds_since_the_reactants": "Al65–H142 formed"}, {"state": "the surface after the step", "is": "a minimum", "lengths_Å": {"H142–Al73": 1.7}, "bonded_neighbours_Å": {"Al73": "H142 1.70, O57 1.79, O76 1.88, O104 1.88, O82 1.94", "H142": "Al73 1.70, Al65 1.86"}, "bader_charges_e": {"Al73": 2.56, "H142": -0.79}, "gap_eV": {"r²SCAN+rVV10": 2.9, "HSE06-D3(BJ)": 3.51}, "band_edges_from_the_vacuum_eV": {"r²SCAN+rVV10": {"highest_filled": -5.19, "lowest_empty": -2.29}, "HSE06-D3(BJ)": {"highest_filled": -5.59, "lowest_empty": -2.08}}, "dipole_e_Å": -0.38, "other_bonds_since_the_reactants": "Al65–H142 formed"}, {"state": "the leaving gas", "is": "a molecule of C₆H₆S", "lengths_Å": {"H143–S106": 1.34}, "bonded_neighbours_Å": {"S106": "H143 1.34, C107 1.76", "H143": "S106 1.34"}, "bader_charges_e": {"S106": 0.1, "H143": -0.04}, "homo_lumo_gap_eV": {"r²SCAN+rVV10": 4.36, "HSE06-D3(BJ)": 5.11}}], "vibrations_at_its_top": {"method": "r²SCAN+rVV10, harmonic, with imaginary wavenumbers written as negative", "moving_atoms": "C6H7AlS", "zero_point_energy_less_the_reactants_eV": 0.12, "wavenumbers_per_cm": [3177, 3175, 3162, 3136, 3121, 1658, 1610, 1600, 1503, 1464, 1364, 1356, 1328, 1242, 1204, 1180, 1103, 1094, 1046, 1040, 1023, 1018, 1004, 977, 942, 882, 771, 723, 707, 628, 497, 493, 426, 419, 417, 393, 311, 246, 157, 115, 95, 84, 67, 53, -661]}, "positions_Å": {"the saddle": "O57 2.78 8.52 12.96; Al73 3.04 8.34 14.74; O76 3.49 6.48 14.94; O82 1.21 8.05 15.23; O104 3.49 10.25 14.70; S106 3.80 8.47 17.20; C107 3.86 10.19 17.63; C108 5.03 10.73 18.18; C109 5.11 12.08 18.47; C110 4.03 12.92 18.22; C111 2.85 12.39 17.72; C112 2.75 11.03 17.44; H113 5.87 10.08 18.36; H114 6.02 12.48 18.91; H115 4.10 13.98 18.43; H116 1.98 13.03 17.57; H117 1.80 10.61 17.11; H142 4.77 8.36 14.73; H143 4.64 8.47 15.89", "the surface after the step": "O57 2.75 8.56 12.86; Al65 5.21 6.35 14.34; Al73 3.18 8.26 14.57; O76 3.52 6.47 15.01; O82 1.35 8.01 15.16; O104 3.69 10.01 15.03; H142 4.82 8.16 14.14"}, "notes_on_the_results": {"doubts": ["The path's start lies 0.74 eV above the adsorbed complex. No path up to it was converged, so a higher saddle may lie there.", "By the adsorbed complex, O69–H103 parted too. The energies include that."]}}], "rates": {"about": "Rates are by transition-state theory, from each named method's energies on r²SCAN+rVV10's structures, with a value for each temperature. The spread is the range of the methods' logarithms. rev-vdW-DF2 and optB88-vdW are close kin, so their agreement shows little. Gases are ideal, with their translation, rigid rotation, symmetry number and spin. Calculated vibrations are r²SCAN+rVV10's harmonic ones, of the whole molecule and of the surface's light atoms that it engages. A small imaginary one counts as real, and any under 50 cm⁻¹ is raised to that. Every site is taken to cover 0.2 nm², to match the calculated one, to ignore its neighbours and to trap each molecule that strikes it while it's empty. Desorption follows from that by detailed balance. “At once” marks a constant over kT/h, about 10¹³ s⁻¹, where this theory fails and no spread is given. A reaction's rate is how fast an unreacted site is converted for good, if that were its only reaction. A layer's group that leaves as a molecule counts as lost only once it's in the gas. The rate includes the wait for a molecule, so it can't exceed the collisions, and methods that all reach that limit may still differ on the barrier. Tunnelling, other conformers and a weakly bound molecule's free gliding are left out, so the spread isn't the whole error. These are single steps on an ideal face, and not rates of growth.", "celsius": [150, 250, 350, 450], "gas_pressure_Pa": 10, "log10_collisions_with_a_site_per_second": [5.3, 5.2, 5.2, 5.1], "the_whole_molecule": {"vibrations": "calculated", "entropy_of_adsorption_J_per_mol_K_at_250_C_and_1_bar": -93, "desorption": {"log10_rate_constant_per_second": {"r²SCAN+rVV10": ["at once", "at once", "at once", "at once"], "rev-vdW-DF2": ["at once", "at once", "at once", "at once"], "optB88-vdW": ["at once", "at once", "at once", "at once"], "HSE06-D3(BJ)": ["at once", "at once", "at once", "at once"], "ωB97M-V": ["at once", "at once", "at once", "at once"]}}, "log10_share_of_sites_taken_if_it_did_not_react": {"r²SCAN+rVV10": [-9.0, -8.9, -8.9, -8.9], "rev-vdW-DF2": [-8.6, -8.7, -8.7, -8.7], "optB88-vdW": [-8.4, -8.5, -8.6, -8.6], "HSE06-D3(BJ)": [-9.1, -9.1, -9.0, -9.0], "ωB97M-V": [-8.5, -8.6, -8.6, -8.6], "spread": [0.7, 0.6, 0.4, 0.4]}}, "reactions": [{"equation": "C₆H₅S* + H₂ → PhSH + H*", "vibrations": "calculated", "over_its_transition_state_from_the_bound_molecule": {"log10_prefactor_per_second_at_250_C": 11.1, "arrhenius_activation_energy_eV_at_250_C": {"r²SCAN+rVV10": 1.24, "rev-vdW-DF2": 1.33, "optB88-vdW": 1.4, "HSE06-D3(BJ)": 1.22, "ωB97M-V": 1.45}, "log10_rate_constant_per_second": {"r²SCAN+rVV10": [-3.8, -0.9, 1.0, 2.4], "rev-vdW-DF2": [-4.8, -1.8, 0.3, 1.8], "optB88-vdW": [-5.6, -2.4, -0.3, 1.3], "HSE06-D3(BJ)": [-3.5, -0.7, 1.2, 2.5], "ωB97M-V": [-6.2, -2.9, -0.7, 0.9], "spread": [2.7, 2.2, 1.9, 1.6]}}, "log10_reverse_rate_constant_per_second": {"r²SCAN+rVV10": [8.1, 8.9, 9.5, 9.9], "rev-vdW-DF2": [7.8, 8.7, 9.3, 9.8], "optB88-vdW": [7.2, 8.2, 8.9, 9.4], "HSE06-D3(BJ)": [7.7, 8.6, 9.2, 9.7], "ωB97M-V": [5.5, 6.8, 7.7, 8.4], "spread": [2.6, 2.1, 1.8, 1.5]}, "desorption_of_its_by_product": {"log10_prefactor_per_second_at_250_C": 17.9, "arrhenius_activation_energy_eV_at_250_C": {"r²SCAN+rVV10": 0.86, "rev-vdW-DF2": 0.75, "optB88-vdW": 1.01, "HSE06-D3(BJ)": 1.07, "ωB97M-V": 1.0}, "log10_rate_constant_per_second": {"r²SCAN+rVV10": [7.6, 9.6, 10.9, 11.9], "rev-vdW-DF2": [8.9, 10.7, 11.8, 12.6], "optB88-vdW": [5.8, 8.2, 9.7, 10.8], "HSE06-D3(BJ)": [5.1, 7.6, 9.2, 10.4], "ωB97M-V": [6.0, 8.3, 9.8, 10.9], "spread": [3.8, 3.1, 2.6, 2.2]}}, "log10_chance_that_a_colliding_molecule_reacts_before_it_leaves": {"r²SCAN+rVV10": [-18.6, -15.2, -13.1, -11.7], "rev-vdW-DF2": [-18.7, -15.7, -13.6, -12.1], "optB88-vdW": [-20.7, -16.5, -14.1, -12.4], "HSE06-D3(BJ)": [-20.3, -16.0, -13.3, -11.6], "ωB97M-V": [-20.1, -16.7, -14.5, -12.8], "spread": [2.1, 1.5, 1.4, 1.2]}, "log10_rate_per_site_per_second": {"r²SCAN+rVV10": [-13.3, -9.9, -7.9, -6.5], "rev-vdW-DF2": [-13.5, -10.5, -8.4, -7.0], "optB88-vdW": [-15.4, -11.3, -8.9, -7.3], "HSE06-D3(BJ)": [-15.1, -10.8, -8.1, -6.5], "ωB97M-V": [-14.8, -11.5, -9.3, -7.7], "spread": [2.1, 1.6, 1.4, 1.2]}}]}, "notes_on_the_results": {"doubts": ["The layer is crowded, in that its weakest molecule gains 0.5 eV less than a lone one in r²SCAN+rVV10. Any one molecule's loss can relieve that, so a fast loss may only thin the layer.", "One of the face's protons moved to, or well towards, another atom under the bound molecule. The binding includes that, and no barrier to it was searched for."]}, "run_times": ["r²SCAN+rVV10 relaxation, with the learned potential PET-MAD choosing the steps, 5 runs (130 to 143 atoms): 44 to 104 s each on 16 vCPUs (AMD EPYC).", "r²SCAN+rVV10 single point, with a search for lower electronic states, 8 runs (130 to 143 atoms): 69 to 175 s each on 16 vCPUs (AMD EPYC, Intel Xeon).", "r²SCAN+rVV10 relaxation of a molecule in the DFT code, with the learned potential PET-MAD choosing the steps, 2 runs (2 to 13 atoms): 13 to 189 s each on 8 vCPUs (AMD EPYC, Intel Xeon).", "r²SCAN+rVV10 single point of a molecule in the DFT code, with a search for lower electronic states, 2 runs (2 to 13 atoms): 18 to 265 s each on 8 vCPUs (AMD EPYC, Intel Xeon).", "search for the step's paths with the learned potential PET-MAD and D3(BJ) (143 atoms): 3,769 s on 32 vCPUs (AMD EPYC).", "r²SCAN+rVV10 search for saddles and their ends in the DFT code, with the learned potential PET-MAD choosing the steps (143 atoms): 1,080 s on 16 vCPUs (Intel Xeon).", "anneals by molecular dynamics, and relaxations with a learned potential, and not DFT (130 atoms): 19 s on one shared H100.", "rev-vdW-DF2 single point of a molecule in the DFT code, with a search for lower electronic states, 2 runs (2 to 13 atoms): 10 to 27 s each on 8 vCPUs (AMD EPYC).", "optB88-vdW single point of a molecule in the DFT code, with a search for lower electronic states, 2 runs (2 to 13 atoms): 10 to 28 s each on 8 vCPUs (AMD EPYC).", "HSE06-D3(BJ) single point of a molecule in the DFT code, with a search for lower electronic states, 2 runs (2 to 13 atoms): 9 to 35 s each on 8 vCPUs (AMD EPYC).", "ωB97M-V single point of a molecule in the DFT code, with a search for lower electronic states, 2 runs (2 to 13 atoms): 25 to 82 s each on 8 vCPUs (AMD EPYC).", "rev-vdW-DF2 single point, with a search for lower electronic states (141 atoms): 132 s on 16 vCPUs (Intel Xeon).", "optB88-vdW single point, with a search for lower electronic states (141 atoms): 123 s on 16 vCPUs (Intel Xeon).", "HSE06-D3(BJ) single point, with a search for lower electronic states (141 atoms): 14 s on one H100.", "ωB97M-V single point, with a search for lower electronic states (141 atoms): 27 s on one H100.", "rev-vdW-DF2 single points on 4 structures in the DFT code, with a search for lower electronic states (143 atoms): 205 s on 16 vCPUs (Intel Xeon).", "optB88-vdW single points on 4 structures in the DFT code, with a search for lower electronic states (143 atoms): 132 s on 16 vCPUs (AMD EPYC).", "HSE06-D3(BJ) single points on 4 structures in the DFT code, with a search for lower electronic states (143 atoms): 54 s on one H100.", "ωB97M-V single points on 4 structures in the DFT code, with a search for lower electronic states (143 atoms): 108 s on one H100.", "r²SCAN+rVV10 force constants by finite differences in the DFT code, 8 runs (130 to 143 atoms): 52 to 1,406 s each on 16 vCPUs (AMD EPYC, Intel Xeon).", "r²SCAN+rVV10 force constants by finite differences in the DFT code, 2 runs (2 to 13 atoms): 25 to 363 s each on 8 vCPUs (AMD EPYC)."]}